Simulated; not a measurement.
{"formula": "GaP", "space_group": "F-43m", "property": "point defect", "of": {"defect": "interstitial H"}, "method": {"name": "HSE06 supercell at one k-point, with the atoms relaxed from where r²SCAN left them after a search in PBEsol, and corrected for its size, with r²SCAN's changes of energy in a larger supercell of 128 atoms", "program": "VASP 6.6.1, with our DFT code for the band gap and the permittivities, and pydefect 0.10.1 for the correction", "known_error": "Hydrogen's levels were 0.09 eV from measured ones on average in eight semiconductors; those tests had no larger supercell and no relaxation in the hybrid."}, "notes": ["Charges from +1 to −1 were calculated, in a supercell of 54 atoms whose images lie 11.6 Å apart. There, at one mean-value k-point, away from Γ, VASP relaxed twelve defect structures with PBEsol, and then, with r²SCAN, the best at each charge that the defect held. A relaxation stops, often at its first step in the second functional, once it is predicted to gain under 4 meV more in the first or 8 meV in the second, and that gain is counted. One that runs out of steps may have up to 50 meV left. The size correction (after Kumagai and Oba) uses a static permittivity of 11.4.", "Only the nearest neighbours are listed, so longer bonds may be left out.", "The remaining notes are on the crystal's structure and ground state.", "The gap in r²SCAN is typically 20 to 30% too narrow, by our tests."], "structure": {"cell": {"a": 5.452}, "sites": [["Ga", "4a", 0, 0, 0], ["P", "4c", 0.25, 0.25, 0.25]], "relaxed_in": "r²SCAN", "starting_structure": "a measured one from the Crystallography Open Database"}, "values": {"host_band_gap_eV": 2.27, "stable_charges": [1, -1], "transition_levels": [{"charges": "+1/-1", "above_valence_band_eV": 1.37, "below_conduction_band_eV": 0.89}]}, "ground_state": {"method": "r²SCAN", "program": "our DFT code", "energy_above_hull_meV_per_atom": 0, "magnetic_order": "none"}, "notes_on_the_results": {"notes": ["VASP then relaxed the perfect cell and four of the defect's structures in HSE06, on the same lattice. The perfect cell's atoms hardly moved. The valence-band top is the perfect cell's highest level, moved by r²SCAN's step from its k-point to the true top, and the gap of 2.3 eV is HSE06's by our DFT code.", "With r²SCAN, VASP also relaxed the states that are stable or nearly so in a larger supercell, of 128 atoms whose images lie 15.4 Å apart, and corrected them likewise. That changed their energies by +0.01 eV at +1, +0.07 eV at 0 and 0.00 eV at −1. HSE06 wasn't run in that cell, and its energies at those charges are given the same changes.", "As the Fermi level rises through the gap, the defect's charge goes from +1 to −1. (+1/−1) lies 1.37 eV above the valence-band top and 0.89 eV below the conduction-band bottom. It takes more than one electron at once (negative U), and there the charge 0 lies 0.49 eV higher.", "Counting from the valence-band top, the study from r²SCAN's energies, in the same gap, has (+1/−1) at 1.28 eV.", "At a charge of +1, it has 1 P at 1.41 Å. At a charge of −1, it has 1 Ga at 1.73 Å.", "The defect's own relaxation in HSE06 gained 0.01 eV at +1, 0.01 eV at 0 and 0.02 eV at −1.", "From H₂ gas at 1000 K and 1 bar, whatever else that would form, H⁺ costs 1.10 eV with the Fermi level at the valence-band top.", "The following capture's numbers are only for information, and aren't settled, since one of its two states isn't counted as stable. At a charge of 0 the defect can capture an electron from the conduction-band bottom, which frees 1.39 eV. The atoms then rearrange, by 8.0 amu^½ Å in mass-weighted distance, and give 1.65 eV to phonons, which is more than that, so it gives off no light. Of that relaxation, 0.06 eV is the correction for the cell's size, mostly for the ions' polarisation beyond it. The motion and its forces are only those within the cell. An atom moves by 1.5 Å or more, so that distance is too long if a like site lies nearer. By the forces that set off that motion, the phonons' mean energy is 28 meV, and so the Huang–Rhys factor is 59. The two states' parabolas cross 0.01 eV up, which is the classical barrier to capture without light. Any error in HSE06's gap passes into these energies. This capture is at the level (0/−1), 0.88 eV above the valence-band top and 1.39 eV below the conduction-band bottom. That isn't among the levels above, since the state at a charge of 0 misses being stable by 0.49 eV where it comes nearest. In that state, with one unpaired electron and 74% of the atoms' spin on one Ga and one P, it has 1 P at 1.53 Å and 1 Ga at 1.71 Å."]}, "run_times": {"this_property": ["Our DFT code, r²SCAN single point (2 atoms, 6×6×6 k-mesh): 5 s on 4 vCPUs (Intel Xeon).", "Our DFT code, HSE06 single point with band energies (2 atoms, 6×6×6 k-mesh, bands at 2 k-points): 8 s on 16 vCPUs (AMD EPYC).", "Our DFT code, r²SCAN single point with band energies (2 atoms, 432 k-points, bands at 4 k-points): 2 s on 4 vCPUs (AMD EPYC 9R45).", "Our DFT code, r²SCAN DFPT Γ-point phonons, permittivity and Born charges with their ground state (2 atoms, 7×7×7 k-mesh, 12×12×12 k-mesh for the density and further k-points of its own for the field's response): 9 s on 4 vCPUs (Intel Xeon 6975P-C).", "pydefect, finite-size charge corrections, 23 runs: 1 to 3 s each on 4 vCPUs, summing to 47 s.", "Its runs, timed or not, include those on the perfect crystal, and the semilocal search for the defect's structures."]}}